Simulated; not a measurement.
{"formula": "LaFeIrGe2", "space_group": "I-4m2", "property": "orbital make-up of the electronic states", "method": {"name": "r²SCAN, with Löwdin's projections of the states", "program": "our DFT code", "known_error": "In our tests on 61 crystals, our DFT code and VASP agreed within 0.05 eV on a centre and 1 point on a share nine times in ten, but another choice of orbitals often changes a share by 10 to 60% of itself, and typically moves a centre by 0.1 eV, or by 0.3 for an early metal's d and 0.7 for a metal's p."}, "notes": ["Our DFT code projects the states on free atoms' orbitals, made orthogonal by Löwdin's method, and our own script averages over energy, so counts and shares are approximate.", "A shell's centre is the mean energy of the middle 80% of its filled states, over all its element's atoms, and its marks are the means around their 10% and 90% points. Its count includes its share of the bonds, so a formally empty shell has one too.", "Energies are from the Fermi level, and states are counted down to −12 eV, or −17 for La 5d, Ge 4s and Ge 4p. A shell may have gaps between its marks, so its centre is a mean and needn't be a level. Weight in a distant band can pull a mark far out, and the centre too.", "Densities of states are of both spins, and are converged to about 5%, except beside narrow peaks and in dips. Those at the Fermi level are averaged over about 0.1 eV, so beside a steep edge they take in its tail.", "The rest of the states lies in shells that aren't named, such as most elements' outer s, or in no orbital, as between the atoms. Most metals' empty p shells aren't projected on, so their neighbours' counts and shares take in part of that weight.", "The d shell of La is wide enough to take in part of the neighbours' states, so its weight in the filled states and at the Fermi level can be too high.", "The f shell of La is empty in the free atom, so its count is mixed in from other states, and its weight in the filled states and at the Fermi level depends much on the projection.", "These states are calculated without spin–orbit coupling, which would split Ir 5d.", "The remaining notes are on the crystal's structure and ground state.", "r²SCAN puts the magnetic metals Cr, Fe and Co too low in energy beside many of their compounds, so one that has been made can seem unstable, most of all where that element is among its competing phases.", "r²SCAN can give a metal moments that are too large, or that the real one lacks, and can choose the wrong order."], "caution": "The crystal's structure or ground state is in some doubt; see the notes after the results.", "values": {"filled_shells": {"La 5d": {"electrons_per_atom": 2.2, "centre_eV": -2.87, "lower_mark_eV": -8.3, "upper_mark_eV": -0.5}, "La 4f": {"electrons_per_atom": 0.2, "centre_eV": -2.09, "lower_mark_eV": -5.6, "upper_mark_eV": -0.4}, "Fe 3d": {"electrons_per_atom": 6.6, "centre_eV": -3.06, "lower_mark_eV": -4.8, "upper_mark_eV": -0.8}, "Ir 5d": {"electrons_per_atom": 8.1, "centre_eV": -3.11, "lower_mark_eV": -5.2, "upper_mark_eV": -1.1}, "Ge 4s": {"electrons_per_atom": 1.4, "centre_eV": -9.42, "lower_mark_eV": -10.6, "upper_mark_eV": -4.7}, "Ge 4p": {"electrons_per_atom": 2.9, "centre_eV": -3.59, "lower_mark_eV": -6.1, "upper_mark_eV": -1.1}}, "states_at_the_fermi_level_per_eV_per_atom": 0.43, "mean_states_per_eV_per_atom_in_ranges_from_the_fermi_level": {"−1.5 to 0 eV": 0.64, "−0.3 to 0 eV": 0.37, "0 to 0.3 eV": 0.76, "0 to 1.5 eV": 0.68}, "shares_at_the_fermi_level_percent": {"Fe 3d": 40, "Ir 5d": 21, "La 5d": 15, "Ge 4p": 13, "La 4f": 3, "Ge 4s": 2, "the rest": 6}, "states_at_the_fermi_level_per_eV_per_atom_of_its_element": {"La 5d": 0.32, "La 4f": 0.06, "Fe 3d": 0.87, "Ir 5d": 0.46, "Ge 4s": 0.018, "Ge 4p": 0.14}}, "structure": {"cell": {"a": 4.18, "c": 10.657}, "sites": [["La", "2a", 0, 0, 0], ["Fe", "2c", 0, 0.5, 0.25], ["Ir", "2d", 0, 0.5, 0.75], ["Ge", "4e", 0, 0, 0.3735]], "relaxed_in": "r²SCAN", "starting_structure": "a guess, made by putting other elements into a structure that a learned potential had relaxed, and scaling its cell"}, "ground_state": {"method": "r²SCAN", "program": "our DFT code", "energy_above_hull_meV_per_atom": 77, "magnetic_order": "antiferromagnetic"}, "notes_on_the_results": {"notes": ["Within 1.5 eV of the Fermi level the density of states, per eV and atom and averaged over about 0.1 eV, is highest (0.98) at −1.20 eV. It stays above half of that from −1.98 to −0.33 eV, which reaches beyond those 1.5 eV. Within 1.5 eV of the Fermi level it is lowest (0.35) at −0.15 eV.", "The remaining notes are on the crystal's structure and ground state.", "In its magnetic order, a distortion strains the crystal by up to 0.7%, which is averaged out in the structure that is given."]}, "run_times": {"this_property": ["Our DFT code, r²SCAN single point with density of states (10 atoms, 294 k-points, 1,859-point k-mesh for the density of states, spin-polarised): 2.0 min on 16 vCPUs (AMD EPYC)."]}}